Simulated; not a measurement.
{"formula": "C13H15IO4", "space_group": "P1", "property": "effective masses", "method": {"name": "r²SCAN+rVV10 without spin–orbit coupling or phonons, as the bare bands' conductivity masses, averaged over each edge's carriers at 300 K", "program": "The DFT code and BoltzTraP2 26.3.1"}, "notes": ["A carrier's mass is the harmonic mean over directions.", "The distance to the next band is the least at one k-point, among the states within 0.1 eV of the edge.", "A density-of-states mass gives the effective density of states at 300 K, and can lie under the conductivity mass where a band isn't parabolic.", "Values are capped at 50 mₑ. A heavier mass is only rough, and the interpolation's noise can make it far too light.", "Coordinates of k are in the reciprocal axes of the conventional cell.", "The remaining notes are on the crystal's structure and ground state.", "In a crystal of molecules, the gap in r²SCAN+rVV10 was typically 35 to 45% narrower than by G₀W₀ in our tests."], "caution": "Some of these results are doubtful; see the notes after them.", "structure": {"cell": {"a": 6.036, "b": 7.458, "c": 13.874, "alpha": 91.68, "beta": 92.7, "gamma": 91.1}, "sites": [["C", "1a", 0, 0, 0], ["C", "1a", -0.0093, 0.1224, 0.4679], ["C", "1a", 0.0565, 0.2425, 0.3865], ["C", "1a", 0.0777, 0.415, 0.5191], ["C", "1a", 0.1404, 0.7848, 0.2392], ["C", "1a", 0.1591, 0.8501, 0.147], ["C", "1a", 0.2344, 0.4733, 0.0081], ["C", "1a", 0.2755, 0.4072, 0.0997], ["C", "1a", 0.3032, 0.2469, 0.369], ["C", "1a", 0.3308, 0.4349, 0.526], ["C", "1a", 0.4025, 0.5598, 0.961], ["C", "1a", 0.3982, 0.2378, 0.7906], ["C", "1a", 0.4433, 0.2953, 0.4625], ["C", "1a", 0.4605, 0.9466, 0.7383], ["C", "1a", 0.485, 0.4289, 0.1459], ["C", "1a", 0.4905, 0.1196, 0.8704], ["C", "1a", 0.5282, 0.3649, 0.2468], ["C", "1a", 0.6127, 0.579, 0.0061], ["C", "1a", 0.6536, 0.5144, 0.0982], ["C", "1a", 0.7096, 0.936, 0.723], ["C", "1a", 0.7421, 0.1187, 0.882], ["C", "1a", 0.7678, 0.8919, 0.2419], ["C", "1a", 0.7867, 0.9583, 0.15], ["C", "1a", 0.8486, 0.0747, 0.7855], ["C", "1a", 0.9441, 0.8043, 0.2868], ["C", "1a", 0.9818, 0.9361, 0.1013], ["H", "1a", 0.0147, 0.0222, 0.8007], ["H", "1a", -0.0041, 0.5173, 0.5617], ["H", "1a", 0.0629, 0.1393, 0.0013], ["H", "1a", 0.0689, 0.4612, 0.974], ["H", "1a", 0.0967, 0.0071, 0.4768], ["H", "1a", 0.1177, 0.9171, 0.9614], ["H", "1a", 0.1437, 0.3437, 0.1377], ["H", "1a", 0.2753, 0.7119, 0.2727], ["H", "1a", 0.2309, 0.2819, 0.8042], ["H", "1a", 0.3097, 0.8278, 0.1089], ["H", "1a", 0.3529, 0.1129, 0.3439], ["H", "1a", 0.3697, 0.6164, 0.8908], ["H", "1a", 0.3935, 0.4274, 0.6008], ["H", "1a", 0.3645, 0.8406, 0.6987], ["H", "1a", 0.4205, 0.1461, 0.9402], ["H", "1a", 0.4407, 0.1501, 0.5806], ["H", "1a", 0.5059, 0.3521, 0.7773], ["H", "1a", 0.5857, 0.2259, 0.2447], ["H", "1a", 0.6053, 0.3482, 0.4431], ["H", "1a", 0.6596, 0.4484, 0.2841], ["H", "1a", 0.6127, 0.9048, 0.2779], ["H", "1a", 0.6476, 0.0222, 0.1137], ["H", "1a", 0.7417, 0.6511, 0.9708], ["H", "1a", 0.74, 0.9515, 0.6468], ["H", "1a", 0.8156, 0.5367, 0.1345], ["H", "1a", 0.8038, 0.2527, 0.907], ["H", "1a", 0.9229, 0.2189, 0.6734], ["H", "1a", 0.8165, 0.0805, 0.4604], ["H", "1a", 0.9281, 0.7474, 0.3572], ["H", "1a", 0.9617, 0.2153, 0.3187], ["O", "1a", -0.0044, 0.4166, 0.4233], ["O", "1a", 0.0199, 0.2407, 0.5525], ["O", "1a", 0.3283, 0.3731, 0.2964], ["O", "1a", 0.3852, 0.1174, 0.7066], ["O", "1a", 0.4149, 0.9438, 0.8359], ["O", "1a", 0.4752, 0.1335, 0.513], ["O", "1a", 0.7866, 0.9901, 0.9524], ["O", "1a", 0.8621, 0.2391, 0.7367], ["I", "1a", 0.4228, 0.7073, 0.4903], ["I", "1a", 0.8159, 0.6637, 0.7489]], "relaxed_in": "r²SCAN+rVV10", "starting_structure": "a measured one from the Crystallography Open Database"}, "values": {"electron_mass_mₑ": 1.9, "electron_masses_by_direction_mₑ": {"at 3° from b": 0.68, "at 4° from a": 10, "normal to the ab plane": "over 50"}, "electron_density_of_states_mass_mₑ": 3.4, "effective_density_of_conduction_states_at_300_K_per_cm3": 1.6e+20, "conduction_bottom_at": "zone-boundary point k = (0, 0.5, −0.5)", "distance_to_the_next_conduction_band_eV": 0.06, "hole_mass_mₑ": 12, "hole_masses_by_direction_mₑ": {"at 16° from the normal to the ac plane": 6.5, "at 16° from a": 15, "along c": 47}, "hole_density_of_states_mass_mₑ": 8.3, "effective_density_of_valence_states_at_300_K_per_cm3": 6e+20, "valence_top_at": "zone-boundary point k = (−0.5, 0.5, 0.5)", "distance_to_the_next_valence_band_eV": 0.04}, "ground_state": {"method": "r²SCAN+rVV10", "program": "dft", "energy_above_hull_meV_per_atom": 235, "magnetic_order": "none"}, "notes_on_the_results": {"notes": ["Electrons, whose edge lies at the zone-boundary point k = (0, 0.5, −0.5): 0.68 mₑ at 3° from b, 10.3 at 4° from a and 200 normal to the ab plane, with a harmonic mean of 1.90. Their density-of-states mass, with all bands and valleys, is 3.39 mₑ. At the edge's own wavevector, the next band lies 0.14 eV higher. Among the states within 0.1 eV of the edge, that vertical distance falls to about 0.06 eV.", "HSE06 puts the valence top near k = (0.33, −0.5, 0), so the holes' masses may differ from these."], "on_the_method": {"known_error": "We have no test on crystals of molecules or on bands as narrow as its holes', whose masses depend strongly on the functional, and whose real carriers often hop as small polarons."}}, "run_times": {"this_property": ["r²SCAN+rVV10 single point with band energies, 5 runs (66 atoms, 18 k-points): from 44 s (bands at 42 k-points) to 3.7 min (bands at 298 k-points) on 16 vCPUs (Intel Xeon), summing to 14 min.", "BoltzTraP2, band interpolation and Boltzmann transport (66 atoms, 8 bands, 565 irreducible k-points): 4 s on 4 vCPUs (Intel Xeon).", "Together these used 3.8 vCPU-hours."]}}